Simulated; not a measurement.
{"fragment": "H2", "formula": "H2", "covered_by": "Cl*, 6 in the cell, or 5.7 a nm²", "face": "δ-Ni₂Si(100)", "about": "Part of a network of reactions for the thermal atomic layer deposition of Ni2Si on itself. The slab was cut from the crystal at rev-vdW-DF2's lattice (a = 5.016, b = 3.715, c = 7.040 Å), and is 6.9 Å thick, with its lowest 44% of atoms held and Ni outermost. In rev-vdW-DF2 it had the lowest surface energy, by only 1 to 3%, of 57 endings of 9 low-index faces that aren't polar, each in its smallest cell, at chemical potentials midway between those of the film's equilibria with its two neighbouring solids. In rev-vdW-DF2's tests of this slab with Cl, CO and an adatom, a finer k-mesh than the energies' moved an energy of adsorption by up to 0.007 eV (0.5%), a wider cell (where the site was the same) by 0.009 eV (0.7%), and more held layers by 0.07 eV (5.0%), where the percentages are of those energies' mean size. The film is taken to be this form of the crystal, though it may grow in another, or be amorphous.", "method": "Plane-wave PAW DFT in our DFT code. rev-vdW-DF2 made the structures and vibrations, from starts that learned potentials proposed, and r²SCAN+rVV10, optB88-vdW and RPBE are single points on those structures. optB88-vdW is close kin to rev-vdW-DF2, so their agreement shows little. RPBE has no dispersion, so it binds large fragments too weakly, to the slab and to each other. A star marks what is adsorbed. Energies are electronic, with no zero-point energy unless they say so. PET-MAD ran with D3 dispersion. The slab is Ni48Si24, with its lowest 32 atoms held, in a cell of 1.05 nm² by 22.5 Å, with a dipole correction. Its k-mesh is 2×2 shifted for structures and 3×3 for energies, which are extrapolated from a Gaussian smearing of 0.2 eV. Each energy had a search for lower electronic states. rev-vdW-DF2's also tested for a magnet, and the other methods have spin only where it found one. In a bond or a structure the slab's atoms are marked (s) and the layer's (l), and z is from the slab's highest atom under the layer alone. Atoms count as bonded within 1.22 times the sum of their covalent radii plus 0.1 Å, and hollows of different stacking aren't told apart. Wavenumbers are with the slab held still, so by the reduced mass the stretch of a bond to one of its atoms is too low, by up to about half where that atom is much the lighter. The layer is held still too, so the stretch of a heavy atom's bond to one of its light atoms can be several times too low. The layer's copies are spectators, and whatever the equation names is added to them. Every structure has that same count, which stay whole on the slab but are arranged anew, and its energy is taken against the layer alone, as its own search arranged it, which needn't be the lowest way. What is added can squeeze the spectators into the rest of a small cell, which can cost more than on a wide face at this coverage. Only a metal atom that is added, bare or in a complex, may bond to spectators, and not if one of its ligands is their like. Any other bond to one counts as another species, and so as another step. Whether such a layer would form, or last at a process's temperature, isn't tested here.", "the_layer_alone_in_rev-vdW-DF2": {"copies_by_their_bonds": {"Cl to 2 Ni": 4, "Cl to 1 Ni and 1 Si": 2}}, "known_errors": ["Against 9 binding energies of H, O and small molecules on Ru, Rh and Ir, derived from measurements, the mean absolute error was 0.33 eV (29% of the mean size) in rev-vdW-DF2, 0.49 (43%) in r²SCAN+rVV10, 0.33 (29%) in optB88-vdW and 0.29 (25%) in RPBE. In rev-vdW-DF2, all of them were too strong. RPBE's error is mostly that of NH₃ and two alkanes, which it binds too weakly or not at all. In rev-vdW-DF2, 7 differences between them of over 0.2 eV (0.61 on average) were 25% off, and 100% had the right sign. So rev-vdW-DF2 missed our pass mark (0.2 eV and 25%, with differences under 50% off and 85% right in sign). Trends between faces are barely tested. No measured case had a halogen, a precursor or a large ligand, or was on Mo or a compound.", "That check is of clean faces. Among spectators only two values were checked, water's binding among O on Ru and CO's barrier to burning among O on Rh (with 0.44 of a layer, against the measured 0.5), and the mean absolute error was 0.18 eV (20% of the mean size) in rev-vdW-DF2, 0.33 (37%) in r²SCAN+rVV10, 0.18 (21%) in optB88-vdW and 0.27 (30%) in RPBE. These are too few for a pass.", "A lower arrangement may exist. A fragment that is no step's reactant has seldom had such a start.", "Of 161 random states and tops on covered faces, a search twice as long from another seed found one lower by over 0.1 eV for 29 (18%), by 1.12 eV at most, and only a higher one for 25. It found one for 1 of the 2 that had none.", "In 14 random cases with no spin in the narrower cells, VASP's r²SCAN+rVV10 gave the saddles' heights over their two ends within 0.008 eV of this program's on average (1.0% of their mean size), and 0.04 eV at worst."], "search": "The learned potential PET-MAD relaxed 56 starts, and then 32 changes to the lowest. The starts brought the free molecule down onto the layer or into a hole in it, or took its poses from the clean face, so a lower form may lie behind a barrier. Some were set aside, as it left the surface (10 starts). Another learned potential relaxed the lowest again. DFT relaxed 5 of the proposed structures.", "reaction": "H2(g) → H2*", "its_energy_eV": {"covered": {"rev-vdW-DF2": -0.54, "r²SCAN+rVV10": -0.74, "optB88-vdW": -0.49, "RPBE": -0.28, "range": "0.46 eV, 90% of their mean size (0.25 eV without RPBE)", "signs": "agree"}, "clean": {"rev-vdW-DF2": -0.58, "r²SCAN+rVV10": -0.73, "optB88-vdW": -0.52, "RPBE": -0.37}}, "rise_from_the_clean_face_eV": {"rev-vdW-DF2": 0.04, "r²SCAN+rVV10": -0.01, "optB88-vdW": 0.03, "RPBE": 0.09, "range": "0.10 eV, of values near zero (0.05 eV without RPBE)", "signs": "too near zero to tell"}, "entrance": "PET-MAD pressed the molecule through the layer onto the slab and lifted it off in several ways, and DFT relaxed only the highest point of the lowest one or two, with the height of its centre held and springs that keep its bonds from stretching far, which can raise it. A point whose layer then moved by over 0.8 Å is passed over, so the easiest way in may be lower. It lay 2.3 Å from the slab, and at 0.00 eV against the free molecule in rev-vdW-DF2. So no clear barrier over the gas was seen, but the potential may hide one further in. The layer moved by up to 0.3 Å in that relaxation, so a point further in may lie higher.", "in_rev-vdW-DF2": {"bonded": "H to 1 Ni (×2)", "bonded_on_the_clean_face": "H to 1 Ni (×2)", "bonds_to_the_slab_Å": {"H1–Ni(s)": [1.64], "H2–Ni(s)": [1.64]}, "own_bonds_Å": {"H1–H2": 0.84}, "bader_charge_e": 0.01, "bader_charges_e": {"H1": 0.01, "H2": 0.01}, "work_function_eV": {"the_layer_alone": 5.86, "with_it": 5.63}, "wavenumbers_cm-1": "198 284 333 949 1493 3064", "to_the_nearest_spectators_Å": ["H1–Cl(l) 3.93", "H1–Cl(l) 3.93", "H2–Cl(l) 3.95"], "structure_Å": "H1 0.00 0.00 1.45; H2 -0.58 -0.61 1.43; Ni(s) -0.26 -0.28 -0.15; Cl(l) 3.63 -1.51 1.50; Cl(l) -1.70 3.54 1.50; Cl(l) -4.17 1.04 1.41"}, "run_times": ["a search for a fragment's layers with the learned potential PET-MAD (86 atoms): 2,637 s on 16 vCPUs (AMD EPYC).", "anneals by molecular dynamics, and relaxations with a learned potential, and not DFT (78 atoms): 63 s on one shared H100.", "relaxations with a learned potential, and not DFT, 2 runs (78 to 80 atoms): 1 s each on one shared H100.", "rev-vdW-DF2 relaxation of a slab in our DFT code, 10 runs (78 to 80 atoms): 54 to 146 s each on 16 vCPUs (AMD EPYC, Intel Xeon).", "rev-vdW-DF2 single point on a slab in our DFT code, with a search for lower electronic states, 4 runs (78 to 80 atoms): 32 to 285 s each on 16 vCPUs (AMD EPYC, Intel Xeon).", "a search for a fragment's poses with the learned potential PET-MAD (74 atoms): 314 s on 16 vCPUs (AMD EPYC).", "a search for a fragment's poses among spectators with the learned potential PET-MAD (80 atoms): 314 s on 16 vCPUs (AMD EPYC).", "r²SCAN+rVV10 single point on a slab in our DFT code, with a search for lower electronic states, 3 runs (78 to 80 atoms): 183 to 341 s each on 16 vCPUs (AMD EPYC, Intel Xeon).", "optB88-vdW single point on a slab in our DFT code, with a search for lower electronic states, 3 runs (78 to 80 atoms): 41 to 99 s each on 16 vCPUs (AMD EPYC, Intel Xeon).", "RPBE single point on a slab in our DFT code, with a search for lower electronic states, 3 runs (78 to 80 atoms): 39 to 54 s each on 16 vCPUs (AMD EPYC).", "rev-vdW-DF2 force constants of an adsorbate by finite differences in our DFT code (80 atoms): 115 s on 16 vCPUs (AMD EPYC).", "rev-vdW-DF2 relaxation with a molecule's height held in our DFT code, with the learned potential PET-MAD choosing the steps, 2 runs (80 atoms): 69 to 119 s each on 16 vCPUs (AMD EPYC)."]}